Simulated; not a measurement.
{"material": "amorphous SiO₂/largely crystalline HfO₂ with an oxide layer of 75% Sn and 25% La", "family": "dipole layers between amorphous silica and largely crystalline hafnia", "design": {"dopant": "Sn", "codopant": "La", "share": 25}, "added_cations_1e14_per_cm2": {"La": 1.81, "Sn": 5.44}, "method": "Learned potentials made this structure. NEP89 quenched the two films, and PET-MAD relaxed them, and then, with every mass set to 25 u, melted the middle of the stack at 5000 K, held it at 3200 K for 4.5 ps, cooled it to 1400 K in 9 ps and then to 100 K, and relaxed it. r²SCAN at 500 eV (PAW, Γ point, dipole correction) then relaxed it for up to 12 steps, towards 0.12 eV/Å. Atoms tagged 0 stayed where the potentials put them, and those tagged 2 moved as one body. The undoped stacks' and crystalline oxides' values were calculated beforehand in the DFT code, with the same PAW files. A threshold shift is the vacuum step of a blank, which is the same stack with a layer of HfO₂, less this stack's.", "check_against_measurements": "This method missed its check: for six elements, differences between mean shifts were 0.32 V off, where 0.25 was allowed and predicting no change gives 0.44. That supports a large change's direction, and not its size. The other quantities are unchecked. No measured shift was compared for Sn.", "limits": "There is no silicon channel, gate metal or fixed charge, and the layer was put at the interface by hand. The potentials have no explicit long-range electrostatics. PET-MAD's energies favour large dipoles more than r²SCAN's do, so it probably exaggerates differences between layers. The slab's free faces can set its gap. The melt's height is fixed by an assumed volume for each oxide, which the added thickness mostly repeats.", "note": "This is one small glass. Its step scatters from glass to glass by 0.6 to 1.2 V, depending on the layer, so only the mean of many is a prediction. A state's shares are as the DFT code divides it among the atoms, and another division would give other shares.", "zero_of_the_shifts": "The blank only adds HfO₂ to HfO₂, which should shift nothing, yet its vacuum step lies 0.26 ± 0.05 V from that of the stack with no layer, for an unknown cause. So the zero of these shifts is unsure by about that much, and those from the blank were mostly more negative than the measured ones. This layer's mean shift is negative from the blank and positive from the stack with no layer, so the calculation doesn't show which way it moves a threshold.", "threshold_shift_of_all_cells_V": {"mean": -0.218, "standard_error": 0.074, "cells": 124, "mean_from_the_stack_with_no_layer": 0.048}, "r2SCAN": {"vacuum_step_hafnia_less_silica_eV": -1.514, "slab_gap_eV": 3.15, "highest_filled_state_shares": {"O": 0.94, "Si": 0.0, "Hf": 0.04, "Sn": 0.01, "La": 0.01}, "lowest_empty_state_shares": {"O": 0.59, "Si": 0.03, "Hf": 0.08, "Sn": 0.29, "La": 0.01}, "threshold_shift_V": -0.03, "largest_force_left_eV_per_angstrom": 0.291, "dopants": {"La": {"effective_coordination_number": 5.36, "oxygen_bond_angstrom": 2.425, "share_of_its_oxygens_on_Si": 0.5, "share_of_its_oxygens_on_Hf": 0.43}, "Sn": {"effective_coordination_number": 5.2, "oxygen_bond_angstrom": 2.037, "share_of_its_oxygens_on_Si": 0.3, "share_of_its_oxygens_on_Hf": 0.67}}, "Si_O_Si_bridges": 43, "oxygens_on_one_Si": 10, "O_O_bonds": 0}, "structure_from_the_learned_potentials": {"cell_angstrom": [10.5, 10.5, 29.0], "elements": "O Si Si Si O O O Si O O O O O O O Si O O Si Si O O Si O O Si O O Si O Si O Si O Si O O O Si O O O O O Si Si O O O Si O O O O Si O O Si O O O O O Si O Si O Si Si Si O O O O O Hf O Hf O O Hf Hf Hf Hf Hf O O O Hf O O O O Hf O Hf O O O O O O O O O O O O O Hf O Hf Hf O Hf Hf O O O O Hf Hf O O O Hf O O Hf O Hf Hf Hf O O O Hf O O O O Hf O O Sn O O O O O La La O O O Sn Sn Sn O O O O O O O Sn Sn", "tags": "11101010011010101100010010001110100001111110111101101010100001010011101011112111111121212122222122121222122212212221111121112221112222112212212111111111111111111111111", "positions_angstrom": [[9.639, 8.973, 14.358], [6.33, 9.387, 10.288], [1.306, 4.153, 14.187], [6.634, 8.382, 7.313], [6.118, 2.035, 12.907], [3.826, 2.789, 8.628], [7.504, 8.775, 11.201], [9.465, 2.589, 8.08], [0.504, 2.255, 7.617], [10.122, 6.876, 18.327], [1.968, 8.355, 9.165], [0.215, 10.23, 7.574], [4.889, 8.718, 10.72], [9.564, 5.928, 5.893], [6.162, 0.487, 10.626], [0.152, 10.073, 5.939], [0.983, 6.173, 10.368], [8.558, 2.288, 12.204], [8.408, 1.641, 5.644], [4.251, 2.934, 7.088], [5.741, 6.997, 7.314], [4.579, 10.452, 12.65], [5.97, 5.375, 7.235], [7.142, 5.053, 6.172], [6.938, 6.254, 10.879], [5.689, 0.572, 5.906], [8.088, 7.968, 6.769], [10.138, 7.206, 8.204], [1.497, 9.498, 10.29], [1.624, 5.323, 15.335], [6.216, 4.95, 10.262], [8.391, 1.663, 7.278], [3.726, 3.386, 10.139], [6.766, 9.087, 8.755], [2.854, 0.858, 5.951], [1.548, 0.157, 5.279], [4.211, 0.313, 5.236], [1.37, 0.527, 9.753], [0.587, 7.49, 9.494], [1.06, 7.412, 13.571], [4.6, 4.742, 10.441], [4.355, 6.038, 15.334], [1.725, 4.845, 12.754], [4.683, 4.481, 6.789], [9.945, 7.457, 13.747], [3.95, 9.057, 12.022], [6.848, 3.63, 10.942], [9.377, 2.194, 9.647], [3.076, 2.492, 6.026], [7.216, 3.192, 12.447], [2.195, 3.827, 10.384], [6.43, 4.784, 8.671], [0.054, 8.716, 10.487], [9.149, 4.119, 7.684], [7.606, 7.331, 11.946], [2.651, 0.53, 7.562], [3.954, 7.857, 13.098], [9.586, 7.378, 6.67], [9.504, 0.503, 5.245], [8.792, 3.213, 5.245], [6.974, 1.133, 5.055], [2.447, 9.469, 11.58], [6.045, 9.573, 6.4], [5.244, 1.172, 11.797], [5.433, 1.809, 6.942], [8.686, 4.574, 6.19], [0.393, 1.588, 11.958], [9.853, 2.496, 11.17], [1.168, 4.788, 11.176], [1.196, 0.878, 8.195], [8.048, 2.582, 15.153], [10.424, 8.464, 5.773], [8.351, 4.885, 19.582], [10.177, 2.377, 18.266], [1.271, 2.587, 20.421], [8.232, 6.144, 17.942], [10.028, 1.232, 22.13], [2.98, 3.346, 19.584], [4.701, 7.715, 20.35], [4.53, 0.648, 15.858], [3.71, 9.651, 17.031], [9.944, 3.54, 19.787], [10.121, 8.516, 19.708], [6.369, 8.6, 19.448], [6.528, 5.011, 23.518], [9.905, 0.648, 16.176], [4.779, 8.963, 23.883], [5.1, 3.121, 15.554], [4.779, 7.595, 22.412], [6.664, 1.388, 17.612], [3.024, 3.761, 21.932], [6.528, 6.479, 22.124], [10.031, 3.76, 21.936], [10.027, 5.01, 23.521], [3.026, 1.232, 22.127], [6.622, 1.271, 19.546], [4.775, 3.714, 23.883], [1.28, 8.96, 23.884], [7.026, 5.45, 16.209], [10.027, 6.48, 22.128], [9.553, 4.782, 16.916], [1.28, 3.713, 23.895], [1.277, 0.903, 23.945], [8.278, 0.906, 23.944], [3.305, 3.665, 17.445], [8.274, 6.158, 23.942], [6.535, 3.759, 21.935], [4.779, 0.904, 23.937], [6.104, 3.864, 18.235], [4.778, 2.345, 22.412], [6.535, 9.008, 21.929], [3.038, 10.374, 20.146], [1.277, 7.595, 22.41], [1.277, 6.156, 23.942], [8.278, 7.597, 22.41], [6.509, 1.463, 15.724], [4.957, 2.69, 20.312], [7.877, 7.944, 16.998], [7.415, 4.468, 13.377], [1.286, 7.511, 20.331], [10.028, 10.257, 23.516], [3.041, 6.905, 19.513], [5.096, 10.369, 19.937], [1.216, 4.657, 19.102], [3.03, 6.48, 22.128], [6.53, 10.26, 23.514], [10.03, 9.009, 21.928], [0.915, 10.309, 19.802], [6.18, 4.695, 19.942], [8.3, 7.741, 20.19], [1.277, 2.348, 22.419], [8.28, 2.349, 22.417], [3.027, 10.256, 23.514], [8.283, 3.714, 23.894], [2.087, 0.631, 16.688], [3.217, 8.501, 15.626], [3.027, 5.009, 23.519], [6.531, 1.231, 22.125], [2.599, 6.535, 17.629], [4.78, 6.157, 23.945], [8.281, 8.963, 23.886], [5.12, 4.702, 16.688], [3.027, 9.008, 21.927], [2.136, 2.797, 14.553], [8.934, 9.405, 16.215], [9.187, 7.122, 12.328], [7.283, 10.16, 15.275], [6.795, 7.39, 13.314], [10.145, 9.343, 17.86], [4.099, 5.145, 19.744], [6.055, 7.829, 15.258], [9.913, 1.229, 13.978], [10.222, 4.081, 11.192], [7.688, 10.126, 19.429], [9.362, 6.42, 14.846], [0.884, 5.584, 17.349], [8.562, 4.564, 15.041], [2.759, 6.975, 14.466], [8.206, 2.371, 20.319], [6.38, 6.464, 18.819], [10.269, 3.695, 14.235], [3.052, 1.406, 18.936], [4.164, 2.186, 11.147], [2.939, 8.946, 18.77], [5.434, 8.867, 17.597], [3.263, 2.193, 16.072], [0.511, 0.676, 17.952]]}, "structure_after_r2SCAN": {"cell_angstrom": [10.5, 10.5, 29.0], "elements": "O Si Si Si O O O Si O O O O O O O Si O O Si Si O O Si O O Si O O Si O Si O Si O Si O O O Si O O O O O Si Si O O O Si O O O O Si O O Si O O O O O Si O Si O Si Si Si O O O O O Hf O Hf O O Hf Hf Hf Hf Hf O O O Hf O O O O Hf O Hf O O O O O O O O O O O O O Hf O Hf Hf O Hf Hf O O O O Hf Hf O O O Hf O O Hf O Hf Hf Hf O O O Hf O O O O Hf O O Sn O O O O O La La O O O Sn Sn Sn O O O O O O O Sn Sn", "tags": "11101010011010101100010010001110100001111110111101101010100001010011101011112111111121212122222122121222122212212221111121112221112222112212212111111111111111111111111", "positions_angstrom": [[9.298, 9.055, 14.326], [6.29, 9.349, 10.273], [0.999, 4.262, 14.083], [6.634, 8.382, 7.313], [6.029, 2.035, 12.866], [3.826, 2.789, 8.628], [7.389, 8.686, 11.243], [9.465, 2.589, 8.08], [0.504, 2.255, 7.617], [9.423, 7.251, 18.046], [1.943, 8.377, 9.162], [0.215, 10.23, 7.574], [4.803, 8.723, 10.603], [9.564, 5.928, 5.893], [6.155, 0.447, 10.634], [0.152, 10.073, 5.939], [0.957, 6.171, 10.291], [8.566, 2.237, 12.252], [8.408, 1.641, 5.644], [4.251, 2.934, 7.088], [5.741, 6.997, 7.314], [4.563, 10.347, 12.623], [5.97, 5.375, 7.235], [7.142, 5.053, 6.172], [6.838, 6.187, 10.885], [5.689, 0.572, 5.906], [8.088, 7.968, 6.769], [10.138, 7.206, 8.204], [1.443, 9.517, 10.265], [1.351, 5.413, 15.191], [6.194, 4.854, 10.261], [8.391, 1.663, 7.278], [3.676, 3.325, 10.151], [6.766, 9.087, 8.755], [2.854, 0.858, 5.951], [1.548, 0.157, 5.279], [4.211, 0.313, 5.236], [1.347, 0.542, 9.747], [0.569, 7.507, 9.477], [0.79, 7.65, 13.511], [4.587, 4.639, 10.482], [3.967, 6.22, 15.261], [1.486, 4.99, 12.687], [4.683, 4.481, 6.789], [9.716, 7.563, 13.804], [3.869, 9.002, 11.913], [6.86, 3.525, 10.891], [9.32, 2.165, 9.631], [3.076, 2.492, 6.026], [7.218, 3.15, 12.432], [2.154, 3.808, 10.405], [6.43, 4.784, 8.671], [0.014, 8.72, 10.477], [9.149, 4.119, 7.684], [7.432, 7.235, 11.994], [2.651, 0.53, 7.562], [3.772, 7.687, 12.843], [9.586, 7.378, 6.67], [9.504, 0.503, 5.245], [8.792, 3.213, 5.245], [6.974, 1.133, 5.055], [2.38, 9.526, 11.561], [6.045, 9.573, 6.4], [5.194, 1.109, 11.769], [5.433, 1.809, 6.942], [8.686, 4.574, 6.19], [0.441, 1.68, 11.837], [9.775, 2.509, 11.145], [1.073, 4.789, 11.094], [1.196, 0.878, 8.195], [7.492, 2.82, 15.074], [10.424, 8.464, 5.773], [7.564, 5.272, 19.382], [9.517, 2.626, 17.882], [0.48, 2.988, 20.006], [7.562, 6.485, 17.736], [9.244, 1.551, 21.72], [2.219, 3.74, 19.218], [3.96, 8.014, 19.934], [3.97, 0.838, 15.739], [3.018, 9.793, 16.653], [9.208, 3.9, 19.282], [9.365, 8.887, 19.358], [5.641, 8.988, 19.097], [5.744, 5.33, 23.108], [9.258, 0.956, 15.846], [3.995, 9.282, 23.473], [4.622, 3.308, 15.36], [3.995, 7.914, 22.002], [6.182, 1.481, 17.203], [2.24, 4.08, 21.522], [5.744, 6.798, 21.714], [9.247, 4.079, 21.525], [9.243, 5.328, 23.111], [2.242, 1.55, 21.717], [5.915, 1.686, 19.095], [3.991, 4.033, 23.473], [0.496, 9.279, 23.474], [6.646, 5.607, 15.981], [9.243, 6.798, 21.718], [8.935, 4.954, 17.005], [0.496, 4.032, 23.485], [0.493, 1.221, 23.535], [7.494, 1.225, 23.534], [2.844, 3.977, 17.202], [7.49, 6.477, 23.532], [5.751, 4.077, 21.525], [3.995, 1.223, 23.527], [5.56, 3.843, 18.105], [3.994, 2.664, 22.001], [5.751, 9.327, 21.519], [2.329, 10.727, 19.781], [0.493, 7.913, 21.999], [0.493, 6.475, 23.532], [7.494, 7.916, 22.0], [5.99, 1.649, 15.315], [4.087, 2.916, 19.937], [7.22, 8.306, 16.81], [7.39, 4.556, 13.18], [0.543, 7.869, 19.944], [9.244, 10.576, 23.105], [2.265, 7.225, 19.073], [4.354, 10.74, 19.462], [0.66, 5.123, 18.648], [2.246, 6.799, 21.718], [5.746, 10.579, 23.104], [9.246, 9.328, 21.518], [0.218, 10.638, 19.529], [5.462, 5.015, 19.622], [7.487, 8.01, 19.758], [0.493, 2.666, 22.009], [7.496, 2.668, 22.006], [2.243, 10.575, 23.104], [7.499, 4.033, 23.483], [1.382, 0.843, 16.124], [2.934, 8.786, 15.044], [2.243, 5.328, 23.109], [5.748, 1.55, 21.714], [1.78, 7.175, 17.134], [3.996, 6.475, 23.535], [7.497, 9.282, 23.475], [4.776, 4.897, 16.523], [2.243, 9.327, 21.517], [1.857, 2.898, 14.327], [8.288, 9.743, 15.96], [8.994, 7.01, 12.455], [6.688, 10.285, 14.889], [6.622, 7.314, 13.352], [9.578, 9.684, 17.532], [3.383, 5.482, 19.349], [5.509, 8.122, 15.0], [10.42, 1.131, 13.934], [10.119, 4.101, 11.101], [6.966, 10.476, 19.191], [9.388, 6.506, 15.062], [0.144, 6.071, 16.882], [8.222, 4.63, 15.014], [2.457, 7.032, 14.274], [7.512, 2.716, 19.905], [5.546, 6.553, 18.235], [9.982, 3.763, 14.267], [2.108, 1.72, 18.391], [4.071, 2.074, 11.119], [2.214, 9.302, 18.438], [4.715, 9.074, 17.272], [2.808, 2.404, 16.012], [-0.013, 0.999, 17.644]]}, "run_times": ["melt and quench of 2 cells with the learned potential PET-MAD, 64 runs (167 atoms): 2,199 to 6,487 s each on 4 vCPUs (AMD EPYC, Intel Xeon).", "r²SCAN relaxation, 127 runs (167 atoms): 126 to 1,233 s each on 16 vCPUs (AMD EPYC, Intel Xeon).", "HSE06 single point, 4 runs (167 atoms): 661 to 1,401 s each on 16 vCPUs (AMD EPYC, Intel Xeon)."]}